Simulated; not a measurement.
{"formula": "CuRh5Se8", "space_group": "F-43m", "property": "band gap", "method": {"name": "HSE06, without phonons or spin–orbit coupling", "program": "dft", "known_error": "In our tests HSE06 left no gap in two magnets that are measured to have one of about 1 eV or more."}, "notes": ["The calculation keeps the crystal's symmetry, so it could miss a gap that needs orbitals or charges to order, or atoms to pair.", "Spin–orbit coupling, which is left out, can open a gap in a partly filled 4d or 5d shell.", "An atomic sphere holds only a third to three quarters of a 4d or 5d ion's spin."], "caution": "The crystal's structure or ground state is in some doubt; see the notes after the results.", "values": {"band_gap_eV": 0.0, "sizes_of_the_largest_moments_within_atomic_spheres_μB": {"Rh": 0.56}}, "structure": {"cell": {"a": 10.311}, "sites": [["Cu", "4a", 0, 0, 0], ["Rh", "4c", 0.25, 0.25, 0.25], ["Rh", "16e", 0.6262, 0.6262, 0.6262], ["Se", "16e", 0.3839, 0.3839, 0.3839], ["Se", "16e", 0.866, 0.866, 0.866]], "relaxed_in": "r²SCAN", "starting_structure": "a calculated one from the Alexandria database"}, "ground_state": {"method": "r²SCAN", "program": "dft", "energy_above_hull_meV_per_atom": 28, "band_gap_eV": 0.0, "magnetic_order": "antiferromagnetic"}, "notes_on_the_results": {"notes": ["The remaining notes are on the crystal's structure and ground state.", "Only some starts reach its moments, and DFT often gives such a metal moments that the real one lacks, so this one's may not be real.", "In its magnetic order, a distortion strains the crystal by up to 1.5% and shifts atoms by up to 0.06 Å, which is averaged out in the structure that is given."]}, "run_times": {"this_property": ["HSE06 single point with band energies, 2 runs (28 atoms, 18 k-points, bands at 8 k-points, spin-polarised): 3.1 to 3.9 min each on 32 vCPUs (Intel Xeon).", "PBEsol+U single point, 4 runs (28 atoms, 4 k-points, spin-polarised): 27 to 70 s each on 4 vCPUs (Intel Xeon), summing to 2.8 min.", "PBEsol+U search for the lowest filling of the orbitals (28 atoms, 4 k-points, spin-polarised, light settings): 95 s on 4 vCPUs (Intel Xeon).", "Together these used 4.0 vCPU-hours."]}}